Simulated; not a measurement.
{"formula": "Ru7B3", "space_group": "P6_3mc", "property": "a calculation that gave no result", "of": {"calculation": "a search for hops corrected by DFT", "settings": {"ion": "Ru", "by": "interstitial", "directions": 1}}, "method": {"name": "a search for hops corrected by DFT, for the crystal as relaxed in r²SCAN", "program": "UPET 0.3.1, and the DFT code"}, "structure": {"cell": {"a": 7.46, "c": 4.703}, "sites": [["Ru", "2b", "1/3", "2/3", 0], ["Ru", "6c", 0.1214, 0.8786, 0.1712], ["Ru", "6c", 0.457, 0.543, 0.4977], ["B", "6c", 0.1897, 0.8103, 0.7607]], "relaxed_in": "r²SCAN", "starting_structure": "a measured one from the Crystallography Open Database"}, "ground_state": {"method": "r²SCAN", "program": "dft", "energy_above_hull_meV_per_atom": 72, "magnetic_order": "none"}, "notes_on_the_results": {"notes": ["No barrier is given for interstitial Ru, since DFT didn't settle the saddle in 10 steps from the learned potential's structure. The search ran in the learned potential PET-MAD, in a supercell of 60 atoms that repeats every 8.8 Å, with the crystal's lattice held. The interstitial is neutral, since the crystal is a metal. As the potential relaxes it in this supercell, without DFT, the interstitial can rest in several forms. Form A is at (0.00, 0.00, 0.07), with 6 Ru at 2.27 to 2.59 Å and 6 B at 2.53 to 2.77 Å. Form B, which is 0.10 eV higher, is a pair of Ru atoms 2.21 Å apart that share one Ru2 site (1 atom of B has moved 1.0 Å). Form C, which is 0.56 eV higher, is a pair of Ru atoms 2.20 Å apart that share one Ru2 site. In r²SCAN, form B is the lowest, and form A is 0.43 eV higher. Energies are counted from the interstitial's lowest form, and the potential's values, in the same supercell, are in brackets. Those values, all of the potential's other figures below and the lengths of the hops come from structures that the potential relaxed and DFT didn't. The potential's figures are counted from its own lowest form, which it puts 0.10 eV below the one that is lowest in r²SCAN. The interstitial's hops calculated in r²SCAN are one from form B to form A, in which 2 atoms move together, by 1.29 and 1.03 Å, with its saddle at 0.64 eV (0.53); one from form B to form A, in which 2 atoms move together, by 1.73 and 1.03 Å, at 1.49 eV (0.50). DFT's steps broke off before they had settled the saddle at 1.49 eV, so that energy is only the last step's, and is no result. The potential's own energies, on structures that it relaxed and DFT didn't, give 0.53 eV in this supercell. Taken as they stand, DFT's give a path along c at 1.49 eV. That figure comes from a run that broke down, so it is no result. In the supercell the potential has 0.50 eV for the saddle that limits its own easiest path, and on the same structures, with no atom moved, a second potential, PET-OMat, has 0.31 eV."]}, "run_times": {"this_calculation": ["The learned potential PET-MAD, relaxations and nudged elastic bands for an interstitial's hops, then single points of the smaller cell in PET-OMat (61 atoms, at least 10 paths, minima and saddles relaxed again with 241 atoms): 4.2 h on 16 vCPUs (AMD EPYC).", "The learned potential PET-MAD, finite-difference Hessian to precondition DFT's steps, 4 runs (61 atoms): 46 to 55 s each on 4 vCPUs (AMD EPYC), summing to 3.4 min.", "r²SCAN single point, 22 runs (61 atoms, 108 k-points): 47 s to 2.9 min each on 16 vCPUs (AMD EPYC), summing to 45 min.", "Together these used 80 vCPU-hours."]}}